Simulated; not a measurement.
{"formula": "Sc3HfRh2", "space_group": "Pmc2_1", "property": "Bader charges", "method": {"name": "r²SCAN, with Bader's analysis of the density", "program": "our DFT code", "known_error": "In our tests on over 100 crystals, our DFT code's and VASP's mean charges of an element differed by 0.01 e in the median, and by about 0.3 e at most, in perchlorates, where our DFT code's match a calculation with all the electrons."}, "notes": ["Sites are numbered by element in the order of the structure's list, and are given only where an element's atoms differ by 0.05 e or more.", "A Bader charge is not an oxidation state: in a salt it's usually smaller, and in an alloy it also counts how the atoms share the space.", "Our own script averages the atoms' charges, and gives any maximum of the density on a bond between two like atoms of a non-metal or metalloid to those atoms.", "Electrons between the atoms, as in an electride, count as an atom's unless the density has a maximum there.", "The values leave out spin–orbit coupling."], "values": {"mean_charges_e": {"Sc": 1.41, "Hf": 1.19, "Rh": -2.71}, "charges_of_unlike_sites_e": {"Rh1": -2.66, "Rh2": -2.75}, "mean_basin_volumes_Å3": {"Sc": 12.1, "Hf": 17.6, "Rh": 31.8}}, "structure": {"cell": {"a": 4.489, "b": 8.147, "c": 6.433}, "sites": [["Sc", "2a", 0, 0.0803, 0], ["Sc", "2a", 0, 0.3291, 0.3697], ["Sc", "2b", 0.5, 0.1691, 0.6616], ["Hf", "2b", 0.5, 0.4264, 0.0288], ["Rh", "2a", 0, 0.3484, 0.7866], ["Rh", "2b", 0.5, 0.1639, 0.2471]], "relaxed_in": "r²SCAN", "starting_structure": "a calculated one from the Alexandria database"}, "ground_state": {"method": "r²SCAN", "program": "our DFT code", "energy_above_hull_meV_per_atom": 51, "magnetic_order": "none"}, "run_times": {"this_property": ["Our DFT code, r²SCAN single point with Bader charges (12 atoms, 400 k-points): 26 s on 16 vCPUs (AMD EPYC)."]}}